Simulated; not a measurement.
{"formula": "KLaO2", "space_group": "R-3m", "property": "orbital make-up of the electronic states", "method": {"name": "r²SCAN, with Löwdin's projections of the states", "program": "our DFT code", "known_error": "In our tests on 61 crystals, our DFT code and VASP agreed within 0.05 eV on a centre and 1 point on a share nine times in ten, but another choice of orbitals often changes a share by 10 to 60% of itself, and typically moves a centre by 0.1 eV, or by 0.3 for an early metal's d and 0.7 for a metal's p."}, "notes": ["Our DFT code projects the states on free atoms' orbitals, made orthogonal by Löwdin's method, and our own script averages over energy, so counts and shares are approximate.", "A shell's centre is the mean energy of the middle 80% of its filled states, over all its element's atoms, and its marks are the means around their 10% and 90% points. Its count includes its share of the bonds, so a formally empty shell has one too.", "What a shell has below the lowest energy that is counted, as in the 2s bands of N, O and F, is left out, so its count can be short.", "Energies are from the valence-band top, and states are counted down to −12 eV, or −17 for K 3p. A shell may have gaps between its marks, so its centre is a mean and needn't be a level. Weight in a distant band can pull a mark far out, and the centre too.", "The shares of the highest filled and the lowest empty state are means over any states that are degenerate with them. Those within 0.3 eV can differ, since a flatter band nearby can outweigh that state.", "The rest of the states lies in shells that aren't named, such as most elements' outer s, or in no orbital, as between the atoms. Most metals' empty p shells aren't projected on, so their neighbours' counts and shares take in part of that weight.", "The d shell of La is wide enough to take in part of the neighbours' states, so its weight in the filled states can be too high.", "The f shell of La is empty in the free atom, so its count is mixed in from other states, and its weight in the filled states depends much on the projection.", "r²SCAN puts the empty f levels of La too low, so their share of the lowest empty states can be too high.", "The remaining notes are on the crystal's structure and ground state.", "The gap in r²SCAN is typically 20 to 30% too narrow, by our tests."], "values": {"filled_shells": {"K 3p": {"electrons_per_atom": 6.0, "centre_eV": -12.34, "lower_mark_eV": -12.7, "upper_mark_eV": -12.2}, "La 5d": {"electrons_per_atom": 1.2, "centre_eV": -1.3, "lower_mark_eV": -1.8, "upper_mark_eV": -0.5}, "La 4f": {"electrons_per_atom": 0.2, "centre_eV": -0.49, "lower_mark_eV": -1.3, "upper_mark_eV": -0.1}, "O 2p": {"electrons_per_atom": 4.9, "centre_eV": -0.83, "lower_mark_eV": -1.6, "upper_mark_eV": -0.2}}, "shares_within_0.3_eV_of_the_valence_band_top_percent": {"O 2p": 88, "La 4f": 3, "La 5d": 2, "the rest": 6}, "shares_within_0.3_eV_of_the_conduction_band_bottom_percent": {"La 5d": 65, "O 2p": 7, "La 4f": 3, "the rest": 25}, "shares_of_the_highest_filled_state_percent": {"O 2p": 89, "La 4f": 4, "the rest": 6}, "shares_of_the_lowest_empty_state_percent": {"La 5d": 67, "O 2p": 7, "the rest": 26}}, "structure": {"cell": {"a": 3.717, "c": 18.651}, "sites": [["K", "3a", 0, 0, 0], ["La", "3b", 0, 0, 0.5], ["O", "6c", 0, 0, 0.2311]], "relaxed_in": "r²SCAN", "starting_structure": "a measured one from the Crystallography Open Database"}, "ground_state": {"method": "r²SCAN", "program": "our DFT code", "energy_above_hull_meV_per_atom": 0, "magnetic_order": "none"}, "notes_on_the_results": {"notes": ["The highest energy at which K 3p holds most of the states is −12.20 eV, with no empty range between that and the next filled states."]}, "run_times": {"this_property": ["Our DFT code, r²SCAN single point with density of states (4 atoms, 8×8×8 k-mesh, 18×18×18 k-mesh for the density of states): 16 s on 4 vCPUs (AMD EPYC)."]}}